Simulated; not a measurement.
{"fragment": "SiHBr2", "formula": "SiHBr2", "face": "HfSi(210)", "about": "Part of a network of reactions for the thermal atomic layer deposition of HfSi on itself. The slab was cut from the crystal at rev-vdW-DF2's lattice (a = 6.878, b = 3.778, c = 5.234 Å), and is 6.0 Å thick, with its lowest 42% of atoms held and Si outermost. In rev-vdW-DF2 it had the lowest surface energy of 39 endings of 9 low-index faces that aren't polar, each in its smallest cell, at chemical potentials midway between those of the film's equilibria with its two neighbouring solids. In rev-vdW-DF2's tests of this slab with Cl, CO and an adatom, a finer k-mesh than the energies' moved an energy of adsorption by up to 0.004 eV (0.2%), a wider cell (where the site was the same) by 0.009 eV (0.5%), and more held layers by 0.07 eV (4.1%), where the percentages are of those energies' mean size.", "method": "Plane-wave PAW DFT. rev-vdW-DF2 made the structures and vibrations, from starts that learned potentials proposed, and r²SCAN+rVV10, optB88-vdW and RPBE are single points on those structures. optB88-vdW is close kin to rev-vdW-DF2, so their agreement shows little, and RPBE has no dispersion, so it binds large fragments too weakly. A star marks what is adsorbed. Each fragment is alone in its cell on a clean face, where a film that grows is crowded and rough. Energies are electronic, with no zero-point energy unless they say so. The slab is Hf24Si24, with its lowest 20 atoms held, in a cell of 1.07 nm² by 22.5 Å, with a dipole correction. Its k-mesh is 2×2 shifted for structures and 3×3 for energies, which are extrapolated from a Gaussian smearing of 0.2 eV. Each energy had a search for lower electronic states. rev-vdW-DF2's also tested for a magnet, and the other methods have spin only where it found one. Free molecules and solids were relaxed in rev-vdW-DF2 too, in cells and meshes of their own, and each method has one cutoff for them and the slab. Atoms count as bonded within 1.22 times the sum of their covalent radii plus 0.1 Å, and hollows of different stacking aren't told apart. Wavenumbers are with the slab held still, so by the reduced mass the stretch of a bond to one of its atoms is too low, by up to about half where that atom is much the lighter.", "search": "The learned potential PET-MAD relaxed 112 starts, which were made by docking it at random sites. It then tried 64 changes to the lowest. Another learned potential relaxed 144 more starts. DFT relaxed 5 of the proposed structures.", "known_errors": ["Against 9 binding energies of H, O and small molecules on Ru, Rh and Ir, derived from measurements, the mean absolute error was 0.33 eV (29% of the mean size) in rev-vdW-DF2, 0.49 (43%) in r²SCAN+rVV10, 0.33 (29%) in optB88-vdW and 0.29 (25%) in RPBE. In rev-vdW-DF2, all of them were too strong. RPBE's error is mostly that of NH₃ and two alkanes, which it binds too weakly or not at all. In rev-vdW-DF2, 7 differences between them of over 0.2 eV (0.61 on average) were 25% off, and 100% had the right sign. So rev-vdW-DF2 missed our pass mark (0.2 eV and 25%, with differences under 50% off and 85% right in sign). Trends between faces are barely tested. No measured case had a halogen, a precursor or a large ligand, or was on Mo or a compound.", "A random 75 early fragments were searched again, about three times as hard and from another seed. In rev-vdW-DF2 that found a state over 0.1 eV lower (3% of a mean formation energy) in 6 of them, by at most 0.8 eV. The larger ones among them had had about 50 to 65 starts on PET-MAD, where later ones have 112."], "first_starts_that_became_something_else_on_PET-MAD": {"SiHBr* + Br*": 32, "SiH* + 2 Br*": 10, "2 Br* + H* + Si*": 1}, "formation_energy_eV": {"reaction": "2 HBr(g) + SiH4(g) → SiHBr2* + 2.5 H2(g)", "rev-vdW-DF2": -3.48, "r²SCAN+rVV10": -3.51, "optB88-vdW": -3.54, "RPBE": -2.31, "range": "1.23 eV, 38% of their mean size (0.06 eV without RPBE)", "signs": "agree"}, "in_rev-vdW-DF2": {"bonded": "Br to 1 Hf (×2); Si to 1 Hf", "bonds_to_the_slab_Å": {"Br1–Hf(s)": [2.82], "Si2–Hf(s)": [2.62], "Br4–Hf(s)": [2.75]}, "own_bonds_Å": {"Br1–Si2": 2.48, "Si2–H3": 1.51, "Si2–Br4": 2.49}, "bader_charge_e": -0.75, "bader_charges_e": {"Br1": -0.6, "Si2": 1.08, "H3": -0.62, "Br4": -0.6}, "work_function_eV": {"clean": 4.4, "with_it": 4.64}, "d_band_centre_of_the_bonded_atoms_when_clean_eV": 1.4, "largest_move_of_a_slab_atom_Å": 0.19, "wavenumbers_cm-1": "43 53 58 95 115 125 206 211 273 632 652 2050", "poses_and_their_eV_above_it_on_the_structures_mesh": [["Br to 1 Hf (×2); Si to 1 Hf", 0.0], ["Br to 1 Hf (×2); Si to 1 Hf", 0.23], ["Br to 1 Hf; Si to 1 Hf and 1 Si; Br to 2 Hf", 0.55]], "structure_Å": "Br1 0.00 0.00 2.44; Si2 0.33 2.34 1.70; H3 0.95 2.80 2.99; Br4 -1.92 3.15 2.38; Hf(s) 0.24 -0.70 -0.28; Hf(s) 0.87 2.55 -0.86; Hf(s) -2.12 3.89 -0.26"}, "doubts": ["Some of these results are doubtful; see the notes after them."], "notes_on_the_results": {"doubts": ["In DFT 2 of its 5 starts didn't stay whole, and the lowest of those became SiH* + 2 Br*, so this minimum may be a high and short-lived one, whose energy is no guide to how strongly the face binds it."]}, "run_times": ["a search for a fragment's poses with the learned potential PET-MAD (52 atoms): 236 s on 16 vCPUs (AMD EPYC).", "relaxations with a learned potential, and not DFT (52 atoms): 9 s on one shared H100.", "rev-vdW-DF2 relaxation of a slab, 6 runs (48 to 52 atoms): 36 to 248 s each on 16 vCPUs (AMD EPYC, Intel Xeon).", "rev-vdW-DF2 single point on a slab, with a search for lower electronic states, 3 runs (48 to 52 atoms): 25 to 248 s each on 16 vCPUs (Intel Xeon).", "r²SCAN+rVV10 single point on a slab, with a search for lower electronic states, 2 runs (48 to 52 atoms): 90 to 93 s each on 16 vCPUs (AMD EPYC).", "optB88-vdW single point on a slab, with a search for lower electronic states, 2 runs (48 to 52 atoms): 24 to 50 s each on 16 vCPUs (AMD EPYC).", "RPBE single point on a slab, with a search for lower electronic states, 2 runs (48 to 52 atoms): 24 to 35 s each on 16 vCPUs (AMD EPYC, Intel Xeon).", "rev-vdW-DF2 force constants of an adsorbate by finite differences in the DFT code (52 atoms): 357 s on 16 vCPUs (Intel Xeon)."]}